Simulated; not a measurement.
{"series": "Metals through monolayer 1H-MoS₂ with two S vacancies, one in each face and as close as they can be, at 2% biaxial tension", "what_changes": "the metal", "about": "These values are gathered from the members' own records, and the series may have further members that aren't given here. A pair of members is compared in the methods that have both. The methods disagree on it if two put it in opposite orders, each by more than any stated margin, and it's otherwise too close to tell if one is within that margin. Signs are counted likewise. A percentage is null where the mean size is within the margin. Agreement between methods doesn't show that they're right.", "quantities": [{"quantity": "the barrier for one neutral atom to pass through, from where it lands on the upper face (0 where it falls into the opening; a low one can hide a deep trap, as it leaves out the energy to get away), in eV", "methods_and_checks": ["Plane-wave PAW DFT in our DFT code, on a neutral, free-standing sheet. r²SCAN+rVV10 (in TaS₂ and NbS₂, rev-vdW-DF2) relaxed the minima and paths, which the learned potential PET-MAD-S 1.6 proposed, and the other functionals are single points at its structures. The barriers are unchecked, as we found no measured one for a metal's passage through a known opening. Against related measurements, mostly on supported sheets or bulk crystals, r²SCAN+rVV10 missed two of our marks. Taking a top under the free atom's energy plus 0.3 eV as passable, it gave 4 of 5 reported outcomes (3 of them inferred with DFT's help), but not the only one that was blocked, Au at bilayer silica. For K on graphene it gave a binding 46% (0.46 eV) stronger, and a height just over 7% lower, than those on graphite, against marks of 25% and 7%. It met our marks on 6 bond lengths in graphene's holes (1.2% off on average; 4 are EXAFS fits of N-doped carbon powders) and on adatoms' sites and magnetism (5 of 6 right, but not Co's site). The search can miss a lower path or minimum. A second one, with other random starts and twice the effort, moved 5 of 58 random cases' barriers by over 0.1 eV: one down by 0.4 eV (53%), and four up by 8 to 14%. Another learned potential led DFT to a barrier over 0.1 eV lower in 2 of 27 (by 4 to 5%), and to such a deeper minimum in 1 of 28 (by 7% of its binding). Cells about twice as large moved 10 barriers by 0.05 eV on average (1.5% of their mean, but 45% of the smallest), and their binding energies by up to 7%, though the cases that depend most on the k-mesh weren't among them. In 4 cases VASP, on the same structures, differed by up to 0.02 eV in the barrier (at most 8%) and up to 0.13 eV in the binding energy (29% of that one)."]}, {"quantity": "the atom's binding energy in the deepest minimum that was found at the opening with the sheet's atoms in their places, from the free atom (positive where it binds), in eV", "methods_and_checks": ["Plane-wave PAW DFT in our DFT code, on a neutral, free-standing sheet. r²SCAN+rVV10 (in TaS₂ and NbS₂, rev-vdW-DF2) relaxed the minima and paths, which the learned potential PET-MAD-S 1.6 proposed, and the other functionals are single points at its structures. The barriers are unchecked, as we found no measured one for a metal's passage through a known opening. Against related measurements, mostly on supported sheets or bulk crystals, r²SCAN+rVV10 missed two of our marks. Taking a top under the free atom's energy plus 0.3 eV as passable, it gave 4 of 5 reported outcomes (3 of them inferred with DFT's help), but not the only one that was blocked, Au at bilayer silica. For K on graphene it gave a binding 46% (0.46 eV) stronger, and a height just over 7% lower, than those on graphite, against marks of 25% and 7%. It met our marks on 6 bond lengths in graphene's holes (1.2% off on average; 4 are EXAFS fits of N-doped carbon powders) and on adatoms' sites and magnetism (5 of 6 right, but not Co's site). The search can miss a lower path or minimum. A second one, with other random starts and twice the effort, moved 5 of 58 random cases' barriers by over 0.1 eV: one down by 0.4 eV (53%), and four up by 8 to 14%. Another learned potential led DFT to a barrier over 0.1 eV lower in 2 of 27 (by 4 to 5%), and to such a deeper minimum in 1 of 28 (by 7% of its binding). Cells about twice as large moved 10 barriers by 0.05 eV on average (1.5% of their mean, but 45% of the smallest), and their binding energies by up to 7%, though the cases that depend most on the k-mesh weren't among them. In 4 cases VASP, on the same structures, differed by up to 0.02 eV in the barrier (at most 8%) and up to 0.13 eV in the binding energy (29% of that one)."], "members": [{"member": "Li", "note": "The path crosses the sheet about 3.5 Å from the defect's middle, and so beside the opening.", "r²SCAN+rVV10": 2.81, "HSE06+rVV10": 2.97, "rev-vdW-DF2": 2.57, "RPBE": 2.32}, {"member": "Na", "r²SCAN+rVV10": 2.59, "HSE06+rVV10": 2.71, "rev-vdW-DF2": 2.24, "RPBE": 2.01}, {"member": "Al", "r²SCAN+rVV10": 2.96, "HSE06+rVV10": 3.42, "rev-vdW-DF2": 2.63, "RPBE": 2.07}, {"member": "Ti", "r²SCAN+rVV10": 5.1, "HSE06+rVV10": 5.15, "rev-vdW-DF2": 5.48, "RPBE": 4.7}, {"member": "Cr", "note": "The top is a crossing of two electronic states, and not a smooth saddle. Other functionals would put that crossing elsewhere, so their single points there are probably too low.", "r²SCAN+rVV10": 2.85, "HSE06+rVV10": 2.99, "rev-vdW-DF2": 2.82, "RPBE": 2.24}, {"member": "Ni", "note": "The top is a crossing of two electronic states, and not a smooth saddle. Other functionals would put that crossing elsewhere, so their single points there are probably too low.", "r²SCAN+rVV10": 4.12, "HSE06+rVV10": 3.48, "rev-vdW-DF2": 4.32, "RPBE": 3.52}, {"member": "Cu", "r²SCAN+rVV10": 3.34, "HSE06+rVV10": 3.2, "rev-vdW-DF2": 2.89, "RPBE": 2.28}, {"member": "Mo", "r²SCAN+rVV10": 4.06, "HSE06+rVV10": 4.3, "rev-vdW-DF2": 4.84, "RPBE": 3.6}, {"member": "Ru", "r²SCAN+rVV10": 4.93, "HSE06+rVV10": 4.76, "rev-vdW-DF2": 5.1, "RPBE": 4.06}, {"member": "Rh", "r²SCAN+rVV10": 4.81, "HSE06+rVV10": 4.61, "rev-vdW-DF2": 5.09, "RPBE": 4.01}, {"member": "Pd", "r²SCAN+rVV10": 4.47, "HSE06+rVV10": 4.08, "rev-vdW-DF2": 4.12, "RPBE": 3.19}, {"member": "Ag", "r²SCAN+rVV10": 2.76, "HSE06+rVV10": 2.86, "rev-vdW-DF2": 2.34, "RPBE": 1.58}, {"member": "In", "r²SCAN+rVV10": 2.69, "HSE06+rVV10": 2.94, "rev-vdW-DF2": 2.52, "RPBE": 1.88}, {"member": "Ta", "r²SCAN+rVV10": 6.93, "HSE06+rVV10": 7.34, "rev-vdW-DF2": 6.83, "RPBE": 5.85}, {"member": "W", "r²SCAN+rVV10": 5.72, "HSE06+rVV10": 6.05, "rev-vdW-DF2": 6.25, "RPBE": 4.96}, {"member": "Ir", "r²SCAN+rVV10": 5.78, "HSE06+rVV10": 5.73, "rev-vdW-DF2": 5.96, "RPBE": 4.75}, {"member": "Pt", "note": "The top is a crossing of two electronic states, and not a smooth saddle. Other functionals would put that crossing elsewhere, so their single points there are probably too low.", "r²SCAN+rVV10": 5.75, "HSE06+rVV10": 5.62, "rev-vdW-DF2": 5.64, "RPBE": 4.55}, {"member": "Au", "note": "The top is a crossing of two electronic states, and not a smooth saddle. Other functionals would put that crossing elsewhere, so their single points there are probably too low.", "r²SCAN+rVV10": 3.45, "HSE06+rVV10": 3.53, "rev-vdW-DF2": 3.02, "RPBE": 2.07}], "agreement": {"margin": 0.1, "all methods": {"on_each_member's_sign": {"agree": 18, "disagree": 0}, "on_each_pair's_order": {"agree": 123, "disagree": 11, "too_close_to_tell": 19}}, "HSE06+rVV10 against r²SCAN+rVV10": {"on_each_member's_sign": {"agree": 18, "disagree": 0}, "on_each_pair's_order": {"agree": 138, "disagree": 2, "too_close_to_tell": 13}, "mean_difference": 0.0344, "mean_absolute_difference_as_percent_of_the_mean_size": 5.4, "mean_absolute_difference_in_changes_between_members_as_percent_of_their_mean_size": 20.7}, "rev-vdW-DF2 against r²SCAN+rVV10": {"on_each_member's_sign": {"agree": 18, "disagree": 0}, "on_each_pair's_order": {"agree": 136, "disagree": 3, "too_close_to_tell": 14}, "mean_difference": -0.0256, "mean_absolute_difference_as_percent_of_the_mean_size": 7.3, "mean_absolute_difference_in_changes_between_members_as_percent_of_their_mean_size": 27.0}, "RPBE against r²SCAN+rVV10": {"on_each_member's_sign": {"agree": 18, "disagree": 0}, "on_each_pair's_order": {"agree": 128, "disagree": 9, "too_close_to_tell": 16}, "mean_difference": -0.86, "mean_absolute_difference_as_percent_of_the_mean_size": 20.6, "mean_absolute_difference_in_changes_between_members_as_percent_of_their_mean_size": 22.9}}}]}